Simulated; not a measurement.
{"formula": "Cs2(SH)I", "space_group": "P2_1/m", "property": "Bader charges", "method": {"name": "r²SCAN+rVV10, with Bader's analysis of the density", "program": "our DFT code", "known_error": "In our tests on over 100 crystals, our DFT code's and VASP's mean charges of an element differed by 0.01 e in the median, and by about 0.3 e at most, in perchlorates, where our DFT code's match a calculation with all the electrons."}, "notes": ["A Bader charge is not an oxidation state: in a salt it's usually smaller, and in an alloy it also counts how the atoms share the space.", "Our own script averages the atoms' charges, and gives any maximum of the density on a bond between two like atoms of a non-metal or metalloid to those atoms.", "The values leave out spin–orbit coupling.", "The remaining notes are on the crystal's structure and ground state.", "The gap in r²SCAN+rVV10 is typically 20 to 30% too narrow, by our tests."], "caution": "The crystal's structure or ground state is in some doubt; see the notes after the results.", "structure": {"cell": {"a": 7.64, "b": 6.318, "c": 8.42, "beta": 122.58}, "sites": [["Cs", "2e", 0.2318, 0.25, 0.3407], ["Cs", "2e", 0.2602, 0.25, 0.8875], ["H", "2e", 0.7348, 0.25, 0.7248], ["S", "2e", 0.7431, 0.25, 0.8889], ["I", "2e", 0.7578, 0.25, 0.3867]], "relaxed_in": "r²SCAN+rVV10", "starting_structure": "a calculated one, made by putting other elements into a structure from the Materials Project or the Crystallography Open Database and relaxing it with the learned potential PET-OMat"}, "values": {"mean_charges_e": {"Cs": 0.81, "H": -0.11, "S": -0.72, "I": -0.78}, "mean_basin_volumes_Å3": {"Cs": 37.9, "H": 7.0, "S": 37.3, "I": 51.0}}, "ground_state": {"method": "r²SCAN+rVV10", "program": "our DFT code", "energy_above_hull_meV_per_atom": 17, "magnetic_order": "none"}, "notes_on_the_results": {"notes": ["The remaining notes are on the crystal's structure and ground state.", "The crystal's relaxation moved far from the starting structure."]}, "run_times": {"this_property": ["Our DFT code, r²SCAN+rVV10 single point with Bader charges (10 atoms, 120 k-points): 6 s on 16 vCPUs (AMD EPYC)."]}}